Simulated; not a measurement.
{"formula": "Rb3NpO4(OH)2·3H2O", "space_group": "C2/c", "property": "lattice thermal conductivity", "of": {"temperature_K": 300}, "method": {"name": "the phonons' Boltzmann equation with three-phonon, four-phonon and isotope scattering, and wave-like tunnelling between branches, on forces from r²SCAN", "program": "The DFT code, phono3py 4.13 and FourPhonon 1.3, with our own scripts for the force constants", "known_error": "In our tests near 300 K, some in PBEsol, crystals that were too anharmonic for this method or had imaginary modes came out at 0.3 to 4 times the measured value."}, "notes": ["The crystal is taken as perfectly ordered, and any mixing of its elements on one kind of site, as in a solid solution, would usually lower the conductivity, and greatly if their masses differ widely.", "An element's sites are numbered in the order in which the structure lists them.", "Np is taken as one isotope, and the defects that radioactive decay leaves in a real crystal, which lower its conductivity, are left out.", "Wavevectors q are in the reciprocal axes of the conventional cell.", "The vibrations are calculated without spin–orbit coupling, which can shift them with such heavy atoms.", "We haven't tested the vibrations of any compound of Np, Pu, Am or Cm against measurement.", "The remaining notes are on the crystal's structure and ground state.", "Where empty 5f levels set the gap, that in r²SCAN can be far narrower than a hybrid functional's, and we haven't tested it against measurement.", "With spin–orbit coupling a gap in r²SCAN is usually too narrow, so it needn't be nearer the real one than the gap without."], "caution": "Some of these results are doubtful; see the notes after them.", "values": {"conductivity_W_per_m_K": null}, "structure": {"cell": {"a": 12.204, "b": 11.001, "c": 7.824, "beta": 92.11}, "sites": [["Rb", "4e", 0, 0.0612, 0.25], ["Rb", "8f", 0.2, 0.4081, 0.4575], ["Np", "4c", 0.25, 0.25, 0], ["O", "4e", 0, 0.5126, 0.25], ["O", "8f", 0.0744, 0.3458, 0.9959], ["O", "8f", 0.0766, 0.1764, 0.5715], ["O", "8f", 0.1872, 0.117, 0.876], ["O", "8f", 0.2211, 0.1745, 0.2079], ["H", "8f", 0.0179, 0.2388, 0.5568], ["H", "8f", 0.0299, 0.4313, 0.842], ["H", "8f", 0.0561, 0.3896, 0.0987], ["H", "8f", 0.1028, 0.1764, 0.6909]], "relaxed_in": "r²SCAN", "starting_structure": "a calculated one from the Materials Project"}, "ground_state": {"method": "r²SCAN", "program": "dft", "energy_above_hull_meV_per_atom": 0, "magnetic_order": "none"}, "notes_on_the_results": {"notes": ["The conductivity isn't settled, since the calculation gives its phonons a mean width of 14.5% of their frequencies, which is too wide for the method, whose limit is 8%. That width may be the method's error, since the crystal has stiff bonds, with phonons up to 3643 cm⁻¹, and where such bonds swing, as in a molecular ion, this method can overstate four-phonon scattering. Without four-phonon scattering, whose calculated rates are unsure once they are so high, the mean width would be 5.9%. The fitted force constants give no imaginary phonon.", "The solution itself came to 0.91 W/(m K), as a mean over directions. That and the figures below may be far off, and count as no values. In our tests, crystals that were too anharmonic mostly came out at 0.4 to 0.9 times their measured conductivities, but CuI at 4 times. The force constants were fitted to the forces in 70 randomly displaced supercells, with Born charges found by perturbation theory with r²SCAN.", "By direction, the solution came to 0.71 W/(m K) along a, 0.75 along b and 1.26 along c, and its principal values are 0.65, 0.75 and 1.33. The lowest lies 16° from a.", "The heat capacity is 2.03 MJ/(m³ K). In displacements as large as classical thermal motion's, the cubic forces are 20% of the harmonic ones. The strongest bonds set that figure, which says little of a loosely held atom. Over all the modes, most of which carry little heat, the phonons' widths are on average 14.5% of their frequencies, and would be 5.9% without four-phonon scattering. Four-phonon collisions make 33% of the scattering of those that carry the heat.", "Half of the heat is carried by phonons below 30 cm⁻¹, and nine tenths below 183, in a spectrum that reaches 3643 and whose widest gap runs from 1742 to 2853. Half is carried by free paths of over 4.3 nm, in modes that hold 0.75% of the heat capacity. Half is carried by phonons that are faster than 1.4 km/s, and half by those that live longer than 2.5 ps. These medians follow whichever modes still carry the heat, so more scattering can raise them. Those figures are of the mean over directions. In the worst one, half of the heat is carried by modes that hold 0.35% of the heat capacity, and the carriers' velocities have a median component that way of 1.0 km/s, and their lifetimes a median of 2.8 ps. In the best, those are 0.52%, 1.2 km/s and 2.3 ps.", "By frequency, in steps of 50 cm⁻¹ from zero, the shares of the heat are 73, 12, 3, 2, 1, 2 and 3%, with 3% above 350. By branch, counted from the lowest at each wavevector, the first 6 carry 23, 23, 18, 5, 2 and 2%, and the other 120 together 27%.", "These are the 8 modes with the largest shares of the heat on this mesh of 90 wavevectors, each with its number of equivalent wavevectors, its frequency, speed and lifetime, and their joint share: branch 3 at q = (1/3, 0, 0), ×2, 30 cm⁻¹, 2.9 km/s, 5.1 ps, 6.9%; branch 3 at q = (0, 0, 1/5), ×2, 30 cm⁻¹, 3.5 km/s, 3.5 ps, 6.0%; branch 1 at q = (1/3, 0, 0), ×2, 14 cm⁻¹, 1.9 km/s, 8.0 ps, 4.5%; branch 2 at q = (0, 1/3, 1/5), ×4, 26 cm⁻¹, 1.8 km/s, 3.4 ps, 3.3%; branch 2 at q = (1/3, 0, 0), ×2, 16 cm⁻¹, 1.7 km/s, 6.5 ps, 3.1%; branch 1 at q = (0, 0, 1/5), ×2, 12 cm⁻¹, 1.4 km/s, 10 ps, 2.8%; branch 4 at q = (0, 1/3, 1/5), ×4, 40 cm⁻¹, 1.9 km/s, 2.3 ps, 2.4%; branch 2 at q = (0, 1/3, 0), ×2, 17 cm⁻¹, 1.6 km/s, 5.0 ps, 2.4%. The modes nearest Γ also stand for the longer waves that the mesh misses, so their shares, and those of the lowest frequencies, depend on the mesh. The four-phonon rates are sampled at random, so the lifetime and share of a mode that is scattered mostly that way can be far off.", "It would be 16% higher without four-phonon scattering, the same with one isotope of each element, and the same by relaxation times, which treat every collision as resisting the flow. Tunnelling between modes gives 78% of it, or 0.71 W/(m K), which is left out of the shares of the heat above. Our own correction for the longest sound waves, which phono3py's mesh samples poorly, gives 4% of the conductivity. In grains of 100 nm, whose walls scatter every phonon, it is 0.90 W/(m K), or 99% as much. That includes 0.71 W/(m K) of tunnelling, which was calculated again with the walls' scattering added to the modes' widths. Of the heat in those grains, tunnelling aside, half is carried below 30 cm⁻¹ and nine tenths below 194, and the lowest three branches carry 63%. With tunnelling, the conductivity within such a grain is 0.69 W/(m K) along a, 0.74 along b and 1.25 along c. Tunnelling isn't calculated again for the mean values without four-phonon scattering and with one isotope of each element, but is held at 0.71 W/(m K).", "By the fitted force constants, the lowest optical mode at Γ is 42 cm⁻¹, with 54% of its kinetic energy on Np, 25% on Rb (23% on Rb2) and 21% on O; and the lowest mode of the waves that double the cell, at q = (1/2, 1/2, 0), is 26 cm⁻¹, with 44% of its kinetic energy on Rb (25% on Rb2 and 18% on Rb1), 36% on Np and 20% on O. Under 40 cm⁻¹ the fit can be off by tens of cm⁻¹, and can hide a weak instability. A mode can be low because its atoms are heavy, so these shares needn't show which atom is held most loosely.", "At 300 K its phonons are strongly damped. Heat then also shifts their frequencies, which is left out, and can change the value by a third or more. The widths and the four-phonon share may be too high, and the conductivity too low, since the crystal has stiff bonds, with phonons up to 3643 cm⁻¹, and where such bonds swing, as in a molecular ion, this method can overstate four-phonon scattering. Hydrogen's zero-point motion is large, and its effect on the force constants is left out. In our test, r²SCAN gave LiH 1.5 times its measured conductivity, and NaH 3 times a pressed pellet's.", "A separate calculation of its harmonic spectrum, by frozen waves, found no imaginary mode at its own wavevectors."]}, "run_times": {"this_property": ["Drawing of randomly displaced supercells: 6 s on 4 vCPUs (AMD EPYC).", "r²SCAN single point, 74 runs: from 54 s (126 atoms, 4 k-points) to 16 min (210 atoms, 12 k-points) on 16 vCPUs (AMD EPYC), summing to 3.3 h.", "r²SCAN DFPT permittivity and Born charges with their ground state (42 atoms, 30 k-points, 60-point k-mesh for the field's response in a reduced basis): 6.2 min on 16 vCPUs (AMD EPYC).", "phono3py and FourPhonon, phonon Boltzmann transport with three-phonon scattering and randomly sampled four-phonon processes, after a fit of force constants to given forces (42 atoms, 90 three-phonon q-points): 18 min on 16 vCPUs (AMD EPYC).", "Together these used 59 vCPU-hours."]}}